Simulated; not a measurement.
{"series": "Crystals in Pm-3n with 6 Nb and 2 X in the primitive cell: Hall coefficients", "what_changes": "the element X, and at times its site or the structure's type", "about": "These values are gathered from the members' own records, and the series may have further members that aren't given here. A pair of members is compared in the methods that have both. The methods disagree on it if two put it in opposite orders, each by more than any stated margin, and it's otherwise too close to tell if one is within that margin. Signs are counted likewise. A percentage is null where the mean size is within the margin. Agreement between methods doesn't show that they're right.", "quantities": [{"quantity": "the mean weak-field Hall coefficient at 295 K, for equal mean free paths, in 1e-10 m³/C", "methods_and_checks": ["Plane-wave PAW DFT, on perfect crystals at zero pressure, some of which may really be disordered, or stable only at another pressure or temperature. The main method is r²SCAN. Every method takes the main one's 0 K lattice. The transport is semiclassical, and the scattering isn't calculated: all states are assumed to have equal paths. The mean is a third of the Hall tensor's trace, and is negative for electrons. Our Hall coefficients missed their lab check, which was fixed beforehand for equal paths. In 15 nonmagnetic compounds at room temperature, two of them silicides and none an aluminide, the main method's differed from the measured ones by a median 59%, with one sign wrong, and 5 of 14 elements' signs were wrong too. For equal times the compounds' differed by 57%, with no sign wrong. With the phonons' own scattering they differed by 39%, with no sign wrong, in the 14 that gave a value. Most of the measurements are of films or were read off figures, and three doubtful ones were left out. Other studies of three of our worst misses, which we looked for only afterwards, differ from those used by up to tenfold and lie nearer to ours, so these figures may overstate our errors up to twofold."], "members": [{"member": "Nb3Al (Pm-3n)", "note": "In HSE06 the program warned of a possible lower state, with a gap or unpaired spins, though true metals can get that warning too. None was searched for. Its lattice has imaginary harmonic phonons at 295 K in r²SCAN, of up to 17i meV. Whether the real crystal keeps this structure wasn't calculated. In r²SCAN the program warned that its phonons hadn't converged with their meshes.", "r²SCAN": -1.46, "PBEsol": -1.64, "LAK": -1.26, "HSE06": -1.32, "r²SCAN with spin–orbit coupling": -1.53}, {"member": "Nb3Si (Pm-3n)", "note": "In HSE06 the program warned of a possible lower state, with a gap or unpaired spins, though true metals can get that warning too. None was searched for. Its lattice has imaginary harmonic phonons at 295 K in r²SCAN, of up to 4.9i meV. Whether the real crystal keeps this structure wasn't calculated. In r²SCAN the program warned that its phonons hadn't converged with their meshes.", "r²SCAN": 1.59, "PBEsol": 1.7, "LAK": 1.61, "HSE06": 1.65, "r²SCAN with spin–orbit coupling": 1.8}, {"member": "Nb3Ga (Pm-3n)", "note": "In HSE06 the program warned of a possible lower state, with a gap or unpaired spins, though true metals can get that warning too. None was searched for. Its lattice has imaginary harmonic phonons at 295 K in r²SCAN, of up to 9.9i meV. Whether the real crystal keeps this structure wasn't calculated. In r²SCAN the program warned that its phonons hadn't converged with their meshes. The mean Hall coefficient's sign depends on the scattering: r²SCAN's for equal paths is the opposite of that for equal times, and so may be wrong.", "r²SCAN": -0.947, "PBEsol": -1.03, "LAK": -0.849, "HSE06": -0.673, "r²SCAN with spin–orbit coupling": -0.92}, {"member": "Nb3Rh (Pm-3n)", "note": "In HSE06 the program warned of a possible lower state, with a gap or unpaired spins, though true metals can get that warning too. None was searched for. In r²SCAN its bands' parts of the mean Hall coefficient for equal paths nearly cancel, so unequal scattering could change even its sign.", "r²SCAN": 0.549, "PBEsol": -0.441, "LAK": 1.03, "HSE06": 1.27, "r²SCAN with spin–orbit coupling": 0.547}, {"member": "Nb3In (Pm-3n)", "note": "In HSE06 the program warned of a possible lower state, with a gap or unpaired spins, though true metals can get that warning too. None was searched for. Its lattice has imaginary harmonic phonons at 295 K in r²SCAN, of up to 9.3i meV. Whether the real crystal keeps this structure wasn't calculated. In r²SCAN the program warned that its phonons hadn't converged with their meshes. The mean Hall coefficient's sign depends on the scattering: r²SCAN's for equal paths is the opposite of that for equal times, and so may be wrong. In r²SCAN its bands' parts of the mean Hall coefficient for equal paths nearly cancel, so unequal scattering could change even its sign.", "r²SCAN": -0.666, "PBEsol": -0.747, "LAK": -0.561, "HSE06": -0.144, "r²SCAN with spin–orbit coupling": -0.612}, {"member": "Nb3Sb (Pm-3n)", "note": "The mean Hall coefficient's sign depends on the scattering: r²SCAN's for equal paths is the opposite of that for equal times, and so may be wrong. In r²SCAN its bands' parts of the mean Hall coefficient for equal paths nearly cancel, so unequal scattering could change even its sign.", "r²SCAN": 4.98, "PBEsol": 4.02, "LAK": 7.88, "HSE06": 7.21, "r²SCAN with spin–orbit coupling": 5.21}, {"member": "Nb3Te (Pm-3n)", "note": "In HSE06 the program warned of a possible lower state, with a gap or unpaired spins, though true metals can get that warning too. None was searched for.", "r²SCAN": -2.92, "PBEsol": -2.67, "LAK": -3.13, "HSE06": -3.17, "r²SCAN with spin–orbit coupling": -2.87}, {"member": "Nb3Os (Pm-3n)", "note": "In HSE06 the program warned of a possible lower state, with a gap or unpaired spins, though true metals can get that warning too. None was searched for. In r²SCAN its bands' parts of the mean Hall coefficient for equal paths nearly cancel, so unequal scattering could change even its sign. In r²SCAN with spin–orbit coupling the Hall tensor's terms change sharply with energy, which our row of energies may not resolve, so at 295 K it may be 10% off or more.", "r²SCAN": 0.479, "PBEsol": 0.601, "LAK": 0.353, "HSE06": 0.177, "r²SCAN with spin–orbit coupling": 0.632}, {"member": "Nb3Ir (Pm-3n)", "note": "In HSE06 the program warned of a possible lower state, with a gap or unpaired spins, though true metals can get that warning too. None was searched for. The mean Hall coefficient's sign depends on the scattering: r²SCAN's for equal paths is the opposite of that for the phonons' own scattering in r²SCAN, and so may be wrong.", "r²SCAN": -1.25, "PBEsol": -1.26, "LAK": -0.248, "HSE06": 0.821, "r²SCAN with spin–orbit coupling": -0.781}, {"member": "Nb3Pt (Pm-3n)", "note": "In HSE06 the program warned of a possible lower state, with a gap or unpaired spins, though true metals can get that warning too. None was searched for. Its lattice has imaginary harmonic phonons at 295 K in r²SCAN, of up to 4.3i meV. Whether the real crystal keeps this structure wasn't calculated. In r²SCAN the program warned that its phonons hadn't converged with their meshes. The mean Hall coefficient's sign depends on the scattering: r²SCAN's for equal paths is the opposite of that for equal times, and so may be wrong. In r²SCAN its bands' parts of the mean Hall coefficient for equal paths nearly cancel, so unequal scattering could change even its sign. In LAK and HSE06 the Hall tensor's terms change sharply with energy, which our row of energies may not resolve, so at 295 K it may be 10% off or more.", "r²SCAN": -1.57, "PBEsol": -1.92, "LAK": -0.984, "HSE06": -0.01, "r²SCAN with spin–orbit coupling": 0.312}, {"member": "Nb3Bi (Pm-3n)", "note": "The mean Hall coefficient's sign depends on the scattering: r²SCAN's for equal paths is the opposite of that for equal times, and so may be wrong. In r²SCAN its bands' parts of the mean Hall coefficient for equal paths nearly cancel, so unequal scattering could change even its sign. In PBEsol the Hall tensor's terms change sharply with energy, which our row of energies may not resolve, so at 295 K it may be 10% off or more.", "r²SCAN": 5.17, "PBEsol": 4.39, "LAK": 1.93, "HSE06": 2.62, "r²SCAN with spin–orbit coupling": 5.19}], "agreement": {"margin": 0.05, "all methods": {"on_each_member's_sign": {"agree": 8, "disagree": 3}, "on_each_pair's_order": {"agree": 46, "disagree": 9}}, "PBEsol against r²SCAN": {"on_each_member's_sign": {"agree": 10, "disagree": 1}, "on_each_pair's_order": {"agree": 54, "disagree": 1}, "mean_difference": -0.268, "mean_absolute_difference_as_percent_of_the_mean_size": 18.1, "mean_absolute_difference_in_changes_between_members_as_percent_of_their_mean_size": 17.3}, "LAK against r²SCAN": {"on_each_member's_sign": {"agree": 11, "disagree": 0}, "on_each_pair's_order": {"agree": 51, "disagree": 4}, "mean_difference": 0.165, "mean_absolute_difference_as_percent_of_the_mean_size": 41.6, "mean_absolute_difference_in_changes_between_members_as_percent_of_their_mean_size": 47.9}, "HSE06 against r²SCAN": {"on_each_member's_sign": {"agree": 9, "disagree": 1, "too_close_to_tell": 1}, "on_each_pair's_order": {"agree": 48, "disagree": 7}, "mean_difference": 0.407, "mean_absolute_difference_as_percent_of_the_mean_size": 49.5, "mean_absolute_difference_in_changes_between_members_as_percent_of_their_mean_size": 50.1}, "r²SCAN with spin–orbit coupling against r²SCAN": {"on_each_member's_sign": {"agree": 10, "disagree": 1}, "on_each_pair's_order": {"agree": 48, "disagree": 6, "too_close_to_tell": 1}, "mean_difference": 0.275, "mean_absolute_difference_as_percent_of_the_mean_size": 14.7, "mean_absolute_difference_in_changes_between_members_as_percent_of_their_mean_size": 15.8}}}, {"quantity": "the mean weak-field Hall coefficient at 295 K, for equal relaxation times, in 1e-10 m³/C", "methods_and_checks": ["Plane-wave PAW DFT, on perfect crystals at zero pressure, some of which may really be disordered, or stable only at another pressure or temperature. The main method is r²SCAN. Every method takes the main one's 0 K lattice. The transport is semiclassical, and the scattering isn't calculated: all states are assumed to have equal times. The mean is a third of the Hall tensor's trace, and is negative for electrons. Our Hall coefficients missed their lab check, which was fixed beforehand for equal paths. In 15 nonmagnetic compounds at room temperature, two of them silicides and none an aluminide, the main method's differed from the measured ones by a median 59%, with one sign wrong, and 5 of 14 elements' signs were wrong too. For equal times the compounds' differed by 57%, with no sign wrong. With the phonons' own scattering they differed by 39%, with no sign wrong, in the 14 that gave a value. Most of the measurements are of films or were read off figures, and three doubtful ones were left out. Other studies of three of our worst misses, which we looked for only afterwards, differ from those used by up to tenfold and lie nearer to ours, so these figures may overstate our errors up to twofold."], "members": [{"member": "Nb3Al (Pm-3n)", "note": "In HSE06 the program warned of a possible lower state, with a gap or unpaired spins, though true metals can get that warning too. None was searched for. Its lattice has imaginary harmonic phonons at 295 K in r²SCAN, of up to 17i meV. Whether the real crystal keeps this structure wasn't calculated. In r²SCAN the program warned that its phonons hadn't converged with their meshes.", "r²SCAN": -1.14, "PBEsol": -1.59, "LAK": -0.53, "HSE06": -0.542, "r²SCAN with spin–orbit coupling": -1.37}, {"member": "Nb3Si (Pm-3n)", "note": "In HSE06 the program warned of a possible lower state, with a gap or unpaired spins, though true metals can get that warning too. None was searched for. Its lattice has imaginary harmonic phonons at 295 K in r²SCAN, of up to 4.9i meV. Whether the real crystal keeps this structure wasn't calculated. In r²SCAN the program warned that its phonons hadn't converged with their meshes.", "r²SCAN": 1.02, "PBEsol": 1.16, "LAK": 0.867, "HSE06": 0.906, "r²SCAN with spin–orbit coupling": 1.61}, {"member": "Nb3Ga (Pm-3n)", "note": "In HSE06 the program warned of a possible lower state, with a gap or unpaired spins, though true metals can get that warning too. None was searched for. Its lattice has imaginary harmonic phonons at 295 K in r²SCAN, of up to 9.9i meV. Whether the real crystal keeps this structure wasn't calculated. In r²SCAN the program warned that its phonons hadn't converged with their meshes. The mean Hall coefficient's sign depends on the scattering: r²SCAN's for equal paths is the opposite of that for equal times, and so may be wrong.", "r²SCAN": 0.722, "PBEsol": 0.4, "LAK": 0.943, "HSE06": 0.754, "r²SCAN with spin–orbit coupling": 0.825}, {"member": "Nb3Rh (Pm-3n)", "note": "In HSE06 the program warned of a possible lower state, with a gap or unpaired spins, though true metals can get that warning too. None was searched for. In r²SCAN its bands' parts of the mean Hall coefficient for equal paths nearly cancel, so unequal scattering could change even its sign.", "r²SCAN": -0.037, "PBEsol": -0.126, "LAK": 0.177, "HSE06": 0.387, "r²SCAN with spin–orbit coupling": -0.124}, {"member": "Nb3In (Pm-3n)", "note": "In HSE06 the program warned of a possible lower state, with a gap or unpaired spins, though true metals can get that warning too. None was searched for. Its lattice has imaginary harmonic phonons at 295 K in r²SCAN, of up to 9.3i meV. Whether the real crystal keeps this structure wasn't calculated. In r²SCAN the program warned that its phonons hadn't converged with their meshes. The mean Hall coefficient's sign depends on the scattering: r²SCAN's for equal paths is the opposite of that for equal times, and so may be wrong. In r²SCAN its bands' parts of the mean Hall coefficient for equal paths nearly cancel, so unequal scattering could change even its sign.", "r²SCAN": 0.75, "PBEsol": 0.733, "LAK": 0.987, "HSE06": 0.885, "r²SCAN with spin–orbit coupling": 0.736}, {"member": "Nb3Sb (Pm-3n)", "note": "The mean Hall coefficient's sign depends on the scattering: r²SCAN's for equal paths is the opposite of that for equal times, and so may be wrong. In r²SCAN its bands' parts of the mean Hall coefficient for equal paths nearly cancel, so unequal scattering could change even its sign.", "r²SCAN": -1.45, "PBEsol": -0.117, "LAK": 0.671, "HSE06": -1.55, "r²SCAN with spin–orbit coupling": 1.59}, {"member": "Nb3Te (Pm-3n)", "note": "In HSE06 the program warned of a possible lower state, with a gap or unpaired spins, though true metals can get that warning too. None was searched for.", "r²SCAN": -3.81, "PBEsol": -3.39, "LAK": -3.85, "HSE06": -3.86, "r²SCAN with spin–orbit coupling": -3.53}, {"member": "Nb3Os (Pm-3n)", "note": "In HSE06 the program warned of a possible lower state, with a gap or unpaired spins, though true metals can get that warning too. None was searched for. In r²SCAN its bands' parts of the mean Hall coefficient for equal paths nearly cancel, so unequal scattering could change even its sign. In r²SCAN with spin–orbit coupling the Hall tensor's terms change sharply with energy, which our row of energies may not resolve, so at 295 K it may be 10% off or more.", "r²SCAN": -0.022, "PBEsol": 0.069, "LAK": -0.058, "HSE06": -0.187, "r²SCAN with spin–orbit coupling": 0.451}, {"member": "Nb3Ir (Pm-3n)", "note": "In HSE06 the program warned of a possible lower state, with a gap or unpaired spins, though true metals can get that warning too. None was searched for. The mean Hall coefficient's sign depends on the scattering: r²SCAN's for equal paths is the opposite of that for the phonons' own scattering in r²SCAN, and so may be wrong.", "r²SCAN": -0.042, "PBEsol": -0.303, "LAK": 0.319, "HSE06": 0.475, "r²SCAN with spin–orbit coupling": 0.342}, {"member": "Nb3Pt (Pm-3n)", "note": "In HSE06 the program warned of a possible lower state, with a gap or unpaired spins, though true metals can get that warning too. None was searched for. Its lattice has imaginary harmonic phonons at 295 K in r²SCAN, of up to 4.3i meV. Whether the real crystal keeps this structure wasn't calculated. In r²SCAN the program warned that its phonons hadn't converged with their meshes. The mean Hall coefficient's sign depends on the scattering: r²SCAN's for equal paths is the opposite of that for equal times, and so may be wrong. In r²SCAN its bands' parts of the mean Hall coefficient for equal paths nearly cancel, so unequal scattering could change even its sign. In LAK and HSE06 the Hall tensor's terms change sharply with energy, which our row of energies may not resolve, so at 295 K it may be 10% off or more.", "r²SCAN": 3.35, "PBEsol": 2.69, "LAK": 2.89, "HSE06": 3.87, "r²SCAN with spin–orbit coupling": 6.35}, {"member": "Nb3Bi (Pm-3n)", "note": "The mean Hall coefficient's sign depends on the scattering: r²SCAN's for equal paths is the opposite of that for equal times, and so may be wrong. In r²SCAN its bands' parts of the mean Hall coefficient for equal paths nearly cancel, so unequal scattering could change even its sign. In PBEsol the Hall tensor's terms change sharply with energy, which our row of energies may not resolve, so at 295 K it may be 10% off or more.", "r²SCAN": -1.63, "PBEsol": -2.42, "LAK": -5.35, "HSE06": -4.01, "r²SCAN with spin–orbit coupling": 0.183}], "agreement": {"margin": 0.05, "all methods": {"on_each_member's_sign": {"agree": 6, "disagree": 5}, "on_each_pair's_order": {"agree": 39, "disagree": 15, "too_close_to_tell": 1}}, "PBEsol against r²SCAN": {"on_each_member's_sign": {"agree": 8, "disagree": 0, "too_close_to_tell": 3}, "on_each_pair's_order": {"agree": 48, "disagree": 2, "too_close_to_tell": 5}, "mean_difference": -0.055, "mean_absolute_difference_as_percent_of_the_mean_size": 32.7, "mean_absolute_difference_in_changes_between_members_as_percent_of_their_mean_size": 31.3}, "LAK against r²SCAN": {"on_each_member's_sign": {"agree": 7, "disagree": 1, "too_close_to_tell": 3}, "on_each_pair's_order": {"agree": 44, "disagree": 7, "too_close_to_tell": 4}, "mean_difference": -0.0586, "mean_absolute_difference_as_percent_of_the_mean_size": 58.5, "mean_absolute_difference_in_changes_between_members_as_percent_of_their_mean_size": 63.2}, "HSE06 against r²SCAN": {"on_each_member's_sign": {"agree": 8, "disagree": 0, "too_close_to_tell": 3}, "on_each_pair's_order": {"agree": 49, "disagree": 1, "too_close_to_tell": 5}, "mean_difference": -0.053, "mean_absolute_difference_as_percent_of_the_mean_size": 36.0, "mean_absolute_difference_in_changes_between_members_as_percent_of_their_mean_size": 36.6}, "r²SCAN with spin–orbit coupling against r²SCAN": {"on_each_member's_sign": {"agree": 6, "disagree": 2, "too_close_to_tell": 3}, "on_each_pair's_order": {"agree": 42, "disagree": 8, "too_close_to_tell": 5}, "mean_difference": 0.85, "mean_absolute_difference_as_percent_of_the_mean_size": 71.7, "mean_absolute_difference_in_changes_between_members_as_percent_of_their_mean_size": 62.3}}}, {"quantity": "the mean weak-field Hall coefficient at 295 K, for the phonons' own scattering, in 1e-10 m³/C", "methods_and_checks": ["Plane-wave PAW DFT, on perfect crystals at zero pressure, some of which may really be disordered, or stable only at another pressure or temperature. The main method is r²SCAN. The linearised Boltzmann equation was solved at 295 K, at each functional's own 0 K lattice and without spin–orbit coupling, with harmonic phonons and their couplings from density-functional perturbation theory. It leaves out thermal expansion, anharmonicity, defects and all other scattering. The mean is a third of the Hall tensor's trace, and is negative for electrons. Our Hall coefficients missed their lab check, which was fixed beforehand for equal paths. In 15 nonmagnetic compounds at room temperature, two of them silicides and none an aluminide, the main method's differed from the measured ones by a median 59%, with one sign wrong, and 5 of 14 elements' signs were wrong too. For equal times the compounds' differed by 57%, with no sign wrong. With the phonons' own scattering they differed by 39%, with no sign wrong, in the 14 that gave a value. Most of the measurements are of films or were read off figures, and three doubtful ones were left out. Other studies of three of our worst misses, which we looked for only afterwards, differ from those used by up to tenfold and lie nearer to ours, so these figures may overstate our errors up to twofold."], "members": [{"member": "Nb3Al (Pm-3n)", "note": "In HSE06 the program warned of a possible lower state, with a gap or unpaired spins, though true metals can get that warning too. None was searched for. Its lattice has imaginary harmonic phonons at 295 K in r²SCAN, of up to 17i meV. Whether the real crystal keeps this structure wasn't calculated. In r²SCAN the program warned that its phonons hadn't converged with their meshes. There's no value in r²SCAN."}, {"member": "Nb3Si (Pm-3n)", "note": "In HSE06 the program warned of a possible lower state, with a gap or unpaired spins, though true metals can get that warning too. None was searched for. Its lattice has imaginary harmonic phonons at 295 K in r²SCAN, of up to 4.9i meV. Whether the real crystal keeps this structure wasn't calculated. In r²SCAN the program warned that its phonons hadn't converged with their meshes. There's no value in r²SCAN."}, {"member": "Nb3Ga (Pm-3n)", "note": "In HSE06 the program warned of a possible lower state, with a gap or unpaired spins, though true metals can get that warning too. None was searched for. Its lattice has imaginary harmonic phonons at 295 K in r²SCAN, of up to 9.9i meV. Whether the real crystal keeps this structure wasn't calculated. In r²SCAN the program warned that its phonons hadn't converged with their meshes. There's no value in r²SCAN."}, {"member": "Nb3Rh (Pm-3n)", "note": "In HSE06 the program warned of a possible lower state, with a gap or unpaired spins, though true metals can get that warning too. None was searched for.", "r²SCAN": 0.839}, {"member": "Nb3In (Pm-3n)", "note": "In HSE06 the program warned of a possible lower state, with a gap or unpaired spins, though true metals can get that warning too. None was searched for. Its lattice has imaginary harmonic phonons at 295 K in r²SCAN, of up to 9.3i meV. Whether the real crystal keeps this structure wasn't calculated. In r²SCAN the program warned that its phonons hadn't converged with their meshes. There's no value in r²SCAN."}, {"member": "Nb3Ir (Pm-3n)", "note": "In HSE06 the program warned of a possible lower state, with a gap or unpaired spins, though true metals can get that warning too. None was searched for.", "r²SCAN": 1.2}, {"member": "Nb3Pt (Pm-3n)", "note": "In HSE06 the program warned of a possible lower state, with a gap or unpaired spins, though true metals can get that warning too. None was searched for. Its lattice has imaginary harmonic phonons at 295 K in r²SCAN, of up to 4.3i meV. Whether the real crystal keeps this structure wasn't calculated. In r²SCAN the program warned that its phonons hadn't converged with their meshes. There's no value in r²SCAN."}]}, {"quantity": "the transverse magnetoresistance at 295 K, in 10 T and for a path of 10 nm, in %", "methods_and_checks": ["Plane-wave PAW DFT, on perfect crystals at zero pressure, some of which may really be disordered, or stable only at another pressure or temperature. The main method is r²SCAN. Every method takes the main one's 0 K lattice. The transport is semiclassical, and the scattering isn't calculated: all states are assumed to have equal paths. It's a mean over three axes at right angles, and has no lab check."], "members": [{"member": "Nb3Al (Pm-3n)", "note": "In HSE06 the program warned of a possible lower state, with a gap or unpaired spins, though true metals can get that warning too. None was searched for. Its lattice has imaginary harmonic phonons at 295 K in r²SCAN, of up to 17i meV. Whether the real crystal keeps this structure wasn't calculated. In r²SCAN the program warned that its phonons hadn't converged with their meshes.", "r²SCAN": 4.5, "PBEsol": 4.8, "LAK": 3.9, "HSE06": 4.1, "r²SCAN with spin–orbit coupling": 3.6}, {"member": "Nb3Si (Pm-3n)", "note": "In HSE06 the program warned of a possible lower state, with a gap or unpaired spins, though true metals can get that warning too. None was searched for. Its lattice has imaginary harmonic phonons at 295 K in r²SCAN, of up to 4.9i meV. Whether the real crystal keeps this structure wasn't calculated. In r²SCAN the program warned that its phonons hadn't converged with their meshes.", "r²SCAN": 2.6, "PBEsol": 2.4, "LAK": 2.9, "HSE06": 2.7, "r²SCAN with spin–orbit coupling": 2.1}, {"member": "Nb3Ga (Pm-3n)", "note": "In HSE06 the program warned of a possible lower state, with a gap or unpaired spins, though true metals can get that warning too. None was searched for. Its lattice has imaginary harmonic phonons at 295 K in r²SCAN, of up to 9.9i meV. Whether the real crystal keeps this structure wasn't calculated. In r²SCAN the program warned that its phonons hadn't converged with their meshes.", "r²SCAN": 3.3, "PBEsol": 3.5, "LAK": 3.1, "HSE06": 3.1, "r²SCAN with spin–orbit coupling": 2.7}, {"member": "Nb3Rh (Pm-3n)", "note": "In HSE06 the program warned of a possible lower state, with a gap or unpaired spins, though true metals can get that warning too. None was searched for.", "r²SCAN": 1.7, "PBEsol": 2.2, "LAK": 1.4, "HSE06": 1.4, "r²SCAN with spin–orbit coupling": 1.5}, {"member": "Nb3In (Pm-3n)", "note": "In HSE06 the program warned of a possible lower state, with a gap or unpaired spins, though true metals can get that warning too. None was searched for. Its lattice has imaginary harmonic phonons at 295 K in r²SCAN, of up to 9.3i meV. Whether the real crystal keeps this structure wasn't calculated. In r²SCAN the program warned that its phonons hadn't converged with their meshes.", "r²SCAN": 2.7, "PBEsol": 3.0, "LAK": 2.4, "HSE06": 2.2, "r²SCAN with spin–orbit coupling": 2.4}, {"member": "Nb3Sb (Pm-3n)", "r²SCAN": 5.5, "PBEsol": 4.9, "LAK": 6.0, "HSE06": 6.1, "r²SCAN with spin–orbit coupling": 4.8}, {"member": "Nb3Te (Pm-3n)", "note": "In HSE06 the program warned of a possible lower state, with a gap or unpaired spins, though true metals can get that warning too. None was searched for.", "r²SCAN": 1.7, "PBEsol": 1.8, "LAK": 1.6, "HSE06": 1.5, "r²SCAN with spin–orbit coupling": 1.5}, {"member": "Nb3Os (Pm-3n)", "note": "In HSE06 the program warned of a possible lower state, with a gap or unpaired spins, though true metals can get that warning too. None was searched for.", "r²SCAN": 1.4, "PBEsol": 1.5, "LAK": 1.3, "HSE06": 1.3, "r²SCAN with spin–orbit coupling": 1.3}, {"member": "Nb3Ir (Pm-3n)", "note": "In HSE06 the program warned of a possible lower state, with a gap or unpaired spins, though true metals can get that warning too. None was searched for.", "r²SCAN": 1.8, "PBEsol": 2.2, "LAK": 1.5, "HSE06": 1.3, "r²SCAN with spin–orbit coupling": 1.6}, {"member": "Nb3Pt (Pm-3n)", "note": "In HSE06 the program warned of a possible lower state, with a gap or unpaired spins, though true metals can get that warning too. None was searched for. Its lattice has imaginary harmonic phonons at 295 K in r²SCAN, of up to 4.3i meV. Whether the real crystal keeps this structure wasn't calculated. In r²SCAN the program warned that its phonons hadn't converged with their meshes.", "r²SCAN": 4.0, "PBEsol": 4.2, "LAK": 3.4, "HSE06": 2.8, "r²SCAN with spin–orbit coupling": 2.9}, {"member": "Nb3Bi (Pm-3n)", "r²SCAN": 7.0, "PBEsol": 6.1, "LAK": 8.4, "HSE06": 7.9, "r²SCAN with spin–orbit coupling": 5.9}], "agreement": {"margin": 0.01, "all methods": {"on_each_member's_sign": {"agree": 11, "disagree": 0}, "on_each_pair's_order": {"agree": 49, "disagree": 5, "too_close_to_tell": 1}}, "PBEsol against r²SCAN": {"on_each_member's_sign": {"agree": 11, "disagree": 0}, "on_each_pair's_order": {"agree": 53, "disagree": 0, "too_close_to_tell": 2}, "mean_difference": 0.0364, "mean_absolute_difference_as_percent_of_the_mean_size": 10.5, "mean_absolute_difference_in_changes_between_members_as_percent_of_their_mean_size": 22.9}, "LAK against r²SCAN": {"on_each_member's_sign": {"agree": 11, "disagree": 0}, "on_each_pair's_order": {"agree": 52, "disagree": 2, "too_close_to_tell": 1}, "mean_difference": -0.0273, "mean_absolute_difference_as_percent_of_the_mean_size": 13.0, "mean_absolute_difference_in_changes_between_members_as_percent_of_their_mean_size": 29.6}, "HSE06 against r²SCAN": {"on_each_member's_sign": {"agree": 11, "disagree": 0}, "on_each_pair's_order": {"agree": 49, "disagree": 4, "too_close_to_tell": 2}, "mean_difference": -0.164, "mean_absolute_difference_as_percent_of_the_mean_size": 13.8, "mean_absolute_difference_in_changes_between_members_as_percent_of_their_mean_size": 30.7}, "r²SCAN with spin–orbit coupling against r²SCAN": {"on_each_member's_sign": {"agree": 11, "disagree": 0}, "on_each_pair's_order": {"agree": 54, "disagree": 0, "too_close_to_tell": 1}, "mean_difference": -0.536, "mean_absolute_difference_as_percent_of_the_mean_size": 16.3, "mean_absolute_difference_in_changes_between_members_as_percent_of_their_mean_size": 21.2}}}]}